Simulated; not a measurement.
{"material": "ZrSi₂ on 3C-SiC(001)", "family": "contacts to silicon carbide", "design": {"semiconductor": "3C-SiC", "face": "(001)", "contact": "ZrSi2"}, "name": "ZrSi₂ on 3C-SiC(001)", "semiconductor": "3C-SiC", "semiconductor_face": "(001)", "contact": "ZrSi2", "contact_structure": "C49", "contact_space_group": "Cmcm", "spin": "none, so any magnetic order is left out", "terminating_element": null, "segregated_element": null, "method": "Periodic cells of alternating semiconductor and contact, each with two interfaces and its own orientation of the contact, which takes the strain. The learned potential PET-MAD chose each cell's endings and arrangement. Our DFT code then relaxed all but the semiconductor's middle in r²SCAN (PAW, 480 eV). A barrier joins r²SCAN's Fermi level to the bulk's HSE06 band edges through the electrostatic potential in that middle, with spin–orbit coupling in the valence edge. It and the interface energy are means of the cell's two interfaces. The interface energy is against the bulk semiconductor and the strained contact, whose strain energy is the learned potential's, at the chemical potentials given, and against the pure element for any added atoms. A relaxation has settled once its forces are under 0.12 eV/Å and the next step promises under 0.03 eV, or once they are under 0.35 eV/Å and two steps have gained under 0.03 eV.", "check_against_measurements": {"summary": "This method failed its comparison with measurements on such contacts. Against 8 published barriers of cleanly laid or reacted contacts on bare 6H-SiC, it was 0.39 eV off (root mean square), and 0.18 eV too high on average. Seven more, on oxygen-covered 3C-SiC, were 0.71 eV too low. Over all 15, the difference between two contacts was 0.51 eV off, which is worse than the 0.41 eV of predicting none, and had the right sign in only 12 of 23 pairs that differ by 0.2 eV or more. Most compounds, and interface energies, are unchecked. The calculated gaps are 0.11 to 0.14 eV under the measured ones in Hara's thesis (Kyoto University). So these values are this method's, and aren't known to be a real contact's.", "properties": {}}, "notes": ["with one cell, the barrier is that of the arrangement found, and another search could give a different one", "every interface is clean and at 0 K; the search lets the outer 3 to 4 Å of each crystal mix, which for a reactive metal can take up most or all of the contact, as that may be only 11 Å thick", "the search is short and can miss the lowest arrangement, and the barriers have no image lowering or band bending", "the k-mesh is shifted to leave out the zone's centre, so states at a band's very edge aren't sampled; a negative barrier means that the Fermi level lies in the band, and its size is rough", "VASP supplied the band edges' small steps from the k-mesh to the true extrema, and the spin–orbit shift"], "electron_barrier_eV": 0.47, "hole_barrier_eV": 1.75, "hse06_band_gap_eV": 2.22, "interface_energy_J_per_m2": 2.14, "values_are": "means over the cells", "cells_without_a_result": 0, "barrier_standard_error_eV": 0.27, "barrier_standard_error_is": "from the 0.27 eV by which such a contact's cells usually scatter", "chemical_potentials_against_the_elements_eV": {"Si": -0.36, "C": -0.36, "Zr": -1.27}, "cells": [{"contact_face": "(010)", "contact_strains_percent": [6.2, 5.6], "area_angstrom2": 75.8, "formula": "C72Si130Zr32", "electron_barrier_eV": 0.47, "hole_barrier_eV": 1.75, "interface_energy_J_per_m2": 2.14, "k_mesh": [4, 4, 1], "largest_force_eV_per_angstrom": 0.087, "relaxation_settled": true, "thickest_mixed_layer_angstrom": 0.0, "contact_atoms": 82, "contact_atoms_over_3.6_angstrom_from_the_semiconductors": 62, "structure_from_the_learned_potential": {"lattice_angstrom": [[6.157, 6.157, 0.0], [-6.157, 6.157, 0.0], [1.528, 4.58, 41.679]], "species": ["Zr", "Zr", "Zr", "Zr", "Zr", "Si", "Si", "Si", "Si", "Si", "Si", "Si", "Si", "Si", "Si", "Zr", "Zr", "Zr", "Zr", "Zr", "Zr", "Si", "Si", "Si", "Si", "Si", "Si", "Si", "Si", "C", "C", "C", "C", "C", "C", "C", "C", "Si", "Si", "Si", "Si", "Si", "Si", "Si", "Si", "C", "C", "C", "C", "C", "C", "C", "C", "Si", "Si", "Si", "Si", "Si", "Si", "Si", "Si", "C", "C", "C", "C", "C", "C", "C", "C", "Si", "Si", "Si", "Si", "Si", "Si", "Si", "Si", "C", "C", "C", "C", "C", "C", "C", "C", "Si", "Si", "Si", "Si", "Si", "Si", "Si", "Si", "C", "C", "C", "C", "C", "C", "C", "C", "Si", "Si", "Si", "Si", "Si", "Si", "Si", "Si", "C", "C", "C", "C", "C", "C", "C", "C", "Si", "Si", "Si", "Si", "Si", "Si", "Si", "Si", "C", "C", "C", "C", "C", "C", "C", "C", "Si", "Si", "Si", "Si", "Si", "Si", "Si", "Si", "C", "C", "C", "C", "C", "C", "C", "C", "Si", "Si", "Si", "Si", "Si", "Si", "Si", "Si", "C", "C", "C", "C", "C", "C", "C", "C", "Si", "Si", "Si", "Si", "Si", "Si", "Si", "Si", "Zr", "Zr", "Zr", "Zr", "Zr", "Zr", "Si", "Si", "Si", "Si", "Si", "Si", "Si", "Si", "Si", "Si", "Zr", "Zr", "Zr", "Zr", "Zr", "Si", "Si", "Si", "Si", "Si", "Si", "Si", "Si", "Si", "Si", "Zr", "Zr", "Zr", "Zr", "Zr", "Si", "Si", "Si", "Si", "Si", "Si", "Si", "Si", "Si", "Si", "Zr", "Zr", "Zr", "Zr", "Zr", "Si", "Si", "Si", "Si", "Si", "Si", "Si", "Si", "Si", "Si"], "cartesian_positions_angstrom": [[1.889, 5.575, -15.736], [-1.885, 6.801, -15.734], [-3.079, 3.107, -15.72], [0.625, 1.832, -15.696], [-0.62, 10.539, -15.693], [-0.627, 4.281, -15.021], [0.627, 8.089, -15.012], [-3.076, 9.262, -14.923], [-4.378, 5.566, -14.851], [4.381, 6.798, -14.851], [0.005, 6.184, -13.669], [-3.705, 7.41, -13.342], [3.718, 4.962, -13.327], [1.217, 9.87, -13.305], [-1.207, 2.5, -13.324], [1.214, 3.75, -12.89], [-2.472, 4.926, -12.892], [-1.21, 8.624, -12.876], [2.484, 7.443, -12.888], [-6.15, 6.191, -12.487], [-0.0, 6.17, -11.087], [4.426, 7.618, -10.445], [-4.414, 4.709, -10.44], [4.384, 4.574, -10.366], [-4.402, 7.739, -10.363], [-1.983, 7.796, -10.33], [1.965, 4.525, -10.325], [-1.918, 4.558, -10.305], [1.922, 7.769, -10.301], [-1.56, 3.022, -9.304], [1.561, 9.306, -9.304], [1.54, 6.16, -9.282], [-1.542, 6.169, -9.283], [4.607, 6.134, -9.27], [-4.608, 6.187, -9.262], [-1.563, 9.249, -9.199], [1.56, 3.07, -9.199], [0.007, 9.246, -8.217], [-0.009, 3.076, -8.214], [-0.002, 12.317, -8.204], [3.079, 9.241, -8.166], [3.077, 6.152, -8.164], [-3.076, 6.172, -8.161], [-0.001, 6.164, -8.148], [3.077, 3.083, -8.1], [0.004, 10.777, -7.103], [-0.006, 1.543, -7.104], [-0.013, 4.614, -7.1], [0.012, 7.71, -7.098], [-3.07, 4.624, -7.085], [3.071, 7.699, -7.086], [-3.07, 7.689, -7.05], [3.069, 4.634, -7.052], [1.537, 10.777, -5.998], [-1.537, 1.541, -5.998], [-1.531, 10.783, -5.991], [1.53, 1.536, -5.99], [1.541, 7.7, -5.988], [-1.54, 4.618, -5.987], [1.528, 4.62, -5.984], [-1.529, 7.7, -5.983], [-1.539, 3.078, -4.903], [-1.534, 6.158, -4.9], [-4.621, 6.155, -4.902], [1.534, 3.078, -4.902], [1.533, 6.161, -4.9], [1.539, 9.238, -4.904], [-1.535, 9.241, -4.901], [4.62, 6.162, -4.902], [0.0, 0.0, -3.81], [0.0, 3.079, -3.81], [-3.079, 3.079, -3.81], [-3.079, 6.157, -3.81], [3.079, 3.079, -3.81], [3.079, 6.157, -3.81], [0.0, 6.157, -3.81], [0.0, 9.236, -3.81], [0.0, 1.539, -2.721], [0.0, 4.618, -2.721], [-3.079, 4.618, -2.721], [-3.079, 7.696, -2.721], [3.079, 4.618, -2.721], [3.079, 7.696, -2.721], [0.0, 7.696, -2.721], [0.0, 10.775, -2.721], [1.539, 10.775, -1.633], [1.539, 1.539, -1.633], [4.618, 7.696, -1.633], [-1.539, 4.618, -1.633], [-1.539, 7.696, -1.633], [4.618, 4.618, -1.633], [1.539, 4.618, -1.633], [1.539, 7.696, -1.633], [-4.618, 6.157, -0.544], [1.539, 3.079, -0.544], [-1.539, 3.079, -0.544], [-1.539, 6.157, -0.544], [-1.539, 9.236, -0.544], [4.618, 6.157, -0.544], [1.539, 6.157, -0.544], [1.539, 9.236, -0.544], [-3.079, 3.079, 0.544], [-3.079, 6.157, 0.544], [0.0, 0.0, 0.544], [0.0, 3.079, 0.544], [0.0, 6.157, 0.544], [0.0, 9.236, 0.544], [3.079, 3.079, 0.544], [3.079, 6.157, 0.544], [-3.079, 4.618, 1.633], [-3.079, 7.696, 1.633], [0.0, 1.539, 1.633], [0.0, 4.618, 1.633], [0.0, 7.696, 1.633], [0.0, 10.775, 1.633], [3.079, 4.618, 1.633], [3.079, 7.696, 1.633], [4.618, 7.696, 2.721], [-1.539, 4.618, 2.721], [-4.618, 4.618, 2.721], [1.539, 1.539, 2.721], [1.539, 4.618, 2.721], [1.539, 7.696, 2.721], [-1.539, 7.696, 2.721], [4.618, 4.618, 2.721], [-1.539, 3.079, 3.81], [-1.539, 6.157, 3.81], [-4.618, 6.157, 3.81], [1.539, 3.079, 3.81], [1.539, 6.157, 3.81], [1.539, 9.236, 3.81], [-1.539, 9.236, 3.81], [4.618, 6.157, 3.81], [0.002, -0.003, 4.897], [0.001, 3.067, 4.893], [-3.079, 3.078, 4.897], [-3.078, 6.158, 4.905], [3.082, 3.069, 4.899], [3.078, 6.164, 4.893], [-0.002, 6.163, 4.899], [0.0, 9.231, 4.904], [-0.011, 4.605, 5.961], [3.088, 4.625, 5.961], [0.001, 10.781, 5.993], [-3.078, 4.607, 5.993], [0.003, 7.699, 6.01], [-3.081, 7.689, 6.01], [0.009, 1.526, 6.008], [3.071, 7.706, 6.007], [1.539, 4.613, 7.013], [-1.538, 1.536, 7.058], [4.61, 4.617, 7.068], [-1.53, 4.612, 7.071], [-4.617, 4.614, 7.079], [-1.538, 7.692, 7.106], [1.536, 7.7, 7.125], [-4.612, 7.684, 7.127], [1.531, 6.13, 8.11], [1.549, 3.096, 8.115], [-1.562, 9.243, 8.16], [-1.514, 6.143, 8.166], [4.614, 6.152, 8.192], [-1.537, 3.076, 8.195], [1.475, 9.252, 8.217], [-4.555, 6.133, 8.218], [0.065, 11.928, 9.216], [-3.147, 3.458, 9.218], [2.984, 5.716, 9.24], [0.095, 3.512, 9.244], [0.037, 5.934, 9.269], [3.049, 3.291, 9.269], [-0.095, 9.424, 9.349], [-2.986, 5.972, 9.355], [4.617, 7.691, 10.002], [-1.558, 7.694, 11.403], [2.196, 6.476, 11.803], [-0.32, 11.337, 11.8], [-2.789, 4.052, 11.801], [0.839, 2.755, 11.818], [3.373, 3.977, 12.199], [-0.336, 5.25, 12.233], [0.924, 8.922, 12.261], [-4.037, 6.464, 12.272], [4.599, 7.69, 12.591], [-3.353, 8.308, 13.77], [0.239, 7.082, 13.772], [1.521, 10.768, 13.876], [3.979, 5.777, 13.925], [-0.943, 3.443, 13.935], [-2.179, 5.896, 14.611], [-0.938, 9.486, 14.61], [1.52, 4.613, 14.632], [2.722, 8.31, 14.657], [0.32, 0.915, 14.658], [-2.779, 4.014, 16.708], [-1.552, 7.69, 16.719], [0.917, 2.775, 16.712], [-0.326, 11.364, 16.706], [2.138, 6.447, 16.711], [-0.328, 5.236, 16.722], [0.886, 8.933, 16.737], [3.374, 3.992, 16.722], [-3.999, 6.454, 16.738], [4.599, 7.693, 16.731], [-0.941, 3.39, 18.81], [0.289, 7.072, 18.824], [-3.397, 8.309, 18.825], [1.524, 10.769, 18.819], [3.99, 5.834, 18.81], [-2.174, 5.845, 19.557], [-0.935, 9.532, 19.557], [1.524, 4.61, 19.547], [0.292, 0.916, 19.55], [2.756, 8.304, 19.551], [-2.785, 3.996, 21.051], [-1.553, 7.688, 21.056], [0.906, 2.764, 21.045], [-0.322, 11.382, 21.051], [2.144, 6.456, 21.045], [-4.021, 6.463, 21.789], [3.366, 3.992, 21.773], [-0.316, 5.228, 21.773], [4.604, 7.689, 21.779], [0.914, 8.914, 21.79], [1.532, 10.766, 23.878], [-3.401, 8.309, 23.874], [-0.91, 3.372, 23.863], [3.976, 5.847, 23.863], [0.306, 7.067, 23.874], [-2.16, 5.851, 23.886], [-0.944, 9.528, 23.887], [1.526, 4.61, 23.88], [0.297, 0.93, 23.894], [2.756, 8.293, 23.895]]}, "structure_relaxed_in_r2scan": {"lattice_angstrom": [[6.157, 6.157, 0.0], [-6.157, 6.157, 0.0], [1.526, 4.588, 41.705]], "species": ["Zr", "Zr", "Zr", "Zr", "Zr", "Si", "Si", "Si", "Si", "Si", "Si", "Si", "Si", "Si", "Si", "Zr", "Zr", "Zr", "Zr", "Zr", "Zr", "Si", "Si", "Si", "Si", "Si", "Si", "Si", "Si", "C", "C", "C", "C", "C", "C", "C", "C", "Si", "Si", "Si", "Si", "Si", "Si", "Si", "Si", "C", "C", "C", "C", "C", "C", "C", "C", "Si", "Si", "Si", "Si", "Si", "Si", "Si", "Si", "C", "C", "C", "C", "C", "C", "C", "C", "Si", "Si", "Si", "Si", "Si", "Si", "Si", "Si", "C", "C", "C", "C", "C", "C", "C", "C", "Si", "Si", "Si", "Si", "Si", "Si", "Si", "Si", "C", "C", "C", "C", "C", "C", "C", "C", "Si", "Si", "Si", "Si", "Si", "Si", "Si", "Si", "C", "C", "C", "C", "C", "C", "C", "C", "Si", "Si", "Si", "Si", "Si", "Si", "Si", "Si", "C", "C", "C", "C", "C", "C", "C", "C", "Si", "Si", "Si", "Si", "Si", "Si", "Si", "Si", "C", "C", "C", "C", "C", "C", "C", "C", "Si", "Si", "Si", "Si", "Si", "Si", "Si", "Si", "C", "C", "C", "C", "C", "C", "C", "C", "Si", "Si", "Si", "Si", "Si", "Si", "Si", "Si", "Zr", "Zr", "Zr", "Zr", "Zr", "Zr", "Si", "Si", "Si", "Si", "Si", "Si", "Si", "Si", "Si", "Si", "Zr", "Zr", "Zr", "Zr", "Zr", "Si", "Si", "Si", "Si", "Si", "Si", "Si", "Si", "Si", "Si", "Zr", "Zr", "Zr", "Zr", "Zr", "Si", "Si", "Si", "Si", "Si", "Si", "Si", "Si", "Si", "Si", "Zr", "Zr", "Zr", "Zr", "Zr", "Si", "Si", "Si", "Si", "Si", "Si", "Si", "Si", "Si", "Si"], "cartesian_positions_angstrom": [[1.875, 5.588, -15.763], [-1.872, 6.777, -15.76], [-3.078, 3.103, -15.741], [0.626, 1.829, -15.727], [-0.621, 10.531, -15.728], [-0.614, 4.28, -15.015], [0.616, 8.084, -15.008], [-3.077, 9.259, -14.921], [-4.363, 5.555, -14.896], [4.366, 6.804, -14.9], [0.0, 6.18, -13.647], [-3.677, 7.382, -13.421], [3.68, 4.974, -13.431], [1.234, 9.848, -13.339], [-1.231, 2.508, -13.347], [1.197, 3.771, -12.901], [-2.496, 4.906, -12.9], [-1.196, 8.589, -12.889], [2.499, 7.444, -12.9], [-6.152, 6.181, -12.54], [0.002, 6.164, -11.05], [4.436, 7.602, -10.441], [-4.429, 4.717, -10.44], [4.41, 4.594, -10.344], [-4.416, 7.717, -10.344], [-1.996, 7.793, -10.33], [1.992, 4.526, -10.329], [-1.92, 4.541, -10.314], [1.924, 7.779, -10.312], [-1.553, 3.017, -9.307], [1.555, 9.302, -9.306], [1.556, 6.166, -9.275], [-1.556, 6.153, -9.275], [4.61, 6.138, -9.232], [-4.609, 6.176, -9.227], [-1.569, 9.241, -9.193], [1.567, 3.074, -9.197], [0.002, 9.242, -8.213], [-0.002, 3.073, -8.214], [0.0, 12.314, -8.185], [3.08, 9.238, -8.167], [3.087, 6.155, -8.144], [-3.087, 6.162, -8.142], [0.0, 6.158, -8.148], [3.078, 3.079, -8.09], [0.002, 10.77, -7.091], [-0.003, 1.545, -7.092], [-0.013, 4.61, -7.096], [0.014, 7.705, -7.095], [-3.069, 4.615, -7.072], [3.069, 7.702, -7.073], [-3.065, 7.684, -7.039], [3.065, 4.631, -7.041], [1.533, 10.774, -5.994], [-1.534, 1.542, -5.994], [-1.532, 10.778, -5.987], [1.531, 1.537, -5.988], [1.538, 7.699, -5.986], [-1.538, 4.616, -5.986], [1.526, 4.618, -5.98], [-1.526, 7.697, -5.98], [-1.538, 3.079, -4.899], [-1.532, 6.155, -4.896], [-4.621, 6.155, -4.9], [1.534, 3.077, -4.896], [1.532, 6.159, -4.896], [1.538, 9.236, -4.899], [-1.534, 9.237, -4.896], [4.621, 6.161, -4.9], [0.0, 0.0, -3.81], [0.0, 3.079, -3.81], [-3.079, 3.079, -3.81], [-3.079, 6.157, -3.81], [3.079, 3.079, -3.81], [3.079, 6.157, -3.81], [0.0, 6.157, -3.81], [0.0, 9.236, -3.81], [0.0, 1.539, -2.721], [0.0, 4.618, -2.721], [-3.079, 4.618, -2.721], [-3.079, 7.696, -2.721], [3.079, 4.618, -2.721], [3.079, 7.696, -2.721], [0.0, 7.696, -2.721], [0.0, 10.775, -2.721], [1.539, 10.775, -1.633], [1.539, 1.539, -1.633], [4.618, 7.696, -1.633], [-1.539, 4.618, -1.633], [-1.539, 7.696, -1.633], [4.618, 4.618, -1.633], [1.539, 4.618, -1.633], [1.539, 7.696, -1.633], [-4.618, 6.157, -0.544], [1.539, 3.079, -0.544], [-1.539, 3.079, -0.544], [-1.539, 6.157, -0.544], [-1.539, 9.236, -0.544], [4.618, 6.157, -0.544], [1.539, 6.157, -0.544], [1.539, 9.236, -0.544], [-3.079, 3.079, 0.544], [-3.079, 6.157, 0.544], [0.0, 0.0, 0.544], [0.0, 3.079, 0.544], [0.0, 6.157, 0.544], [0.0, 9.236, 0.544], [3.079, 3.079, 0.544], [3.079, 6.157, 0.544], [-3.079, 4.618, 1.633], [-3.079, 7.696, 1.633], [0.0, 1.539, 1.633], [0.0, 4.618, 1.633], [0.0, 7.696, 1.633], [0.0, 10.775, 1.633], [3.079, 4.618, 1.633], [3.079, 7.696, 1.633], [4.618, 7.696, 2.721], [-1.539, 4.618, 2.721], [-4.618, 4.618, 2.721], [1.539, 1.539, 2.721], [1.539, 4.618, 2.721], [1.539, 7.696, 2.721], [-1.539, 7.696, 2.721], [4.618, 4.618, 2.721], [-1.539, 3.079, 3.81], [-1.539, 6.157, 3.81], [-4.618, 6.157, 3.81], [1.539, 3.079, 3.81], [1.539, 6.157, 3.81], [1.539, 9.236, 3.81], [-1.539, 9.236, 3.81], [4.618, 6.157, 3.81], [0.002, -0.0, 4.898], [0.001, 3.067, 4.894], [-3.08, 3.079, 4.898], [-3.08, 6.162, 4.905], [3.081, 3.071, 4.9], [3.078, 6.168, 4.894], [-0.002, 6.164, 4.9], [0.002, 9.232, 4.905], [-0.013, 4.604, 5.952], [3.091, 4.63, 5.951], [0.008, 10.784, 5.985], [-3.085, 4.609, 5.985], [0.006, 7.7, 6.002], [-3.083, 7.692, 6.004], [0.009, 1.526, 6.007], [3.07, 7.71, 6.006], [1.54, 4.616, 6.998], [-1.539, 1.539, 7.059], [4.616, 4.61, 7.051], [-1.537, 4.626, 7.054], [-4.617, 4.618, 7.083], [-1.537, 7.696, 7.097], [1.533, 7.7, 7.126], [-4.61, 7.691, 7.127], [1.536, 6.126, 8.098], [1.546, 3.107, 8.102], [-1.562, 9.246, 8.136], [-1.512, 6.147, 8.143], [4.633, 6.139, 8.183], [-1.555, 3.095, 8.185], [1.468, 9.252, 8.225], [-4.548, 6.14, 8.226], [0.084, 11.938, 9.24], [-3.166, 3.458, 9.24], [2.992, 5.705, 9.22], [0.088, 3.524, 9.222], [0.034, 5.942, 9.257], [3.055, 3.287, 9.254], [-0.113, 9.412, 9.357], [-2.967, 5.986, 9.36], [4.613, 7.696, 9.964], [-1.559, 7.7, 11.454], [2.214, 6.508, 11.775], [-0.314, 11.327, 11.814], [-2.793, 4.063, 11.818], [0.822, 2.723, 11.793], [3.36, 4.013, 12.264], [-0.319, 5.22, 12.278], [0.949, 8.92, 12.332], [-4.061, 6.472, 12.336], [4.598, 7.694, 12.554], [-3.377, 8.326, 13.797], [0.263, 7.068, 13.795], [1.522, 10.772, 13.894], [3.992, 5.788, 13.916], [-0.954, 3.439, 13.927], [-2.163, 5.893, 14.625], [-0.95, 9.496, 14.625], [1.521, 4.616, 14.634], [2.73, 8.282, 14.666], [0.31, 0.943, 14.667], [-2.783, 4.004, 16.715], [-1.553, 7.693, 16.709], [0.931, 2.778, 16.72], [-0.324, 11.381, 16.716], [2.121, 6.449, 16.721], [-0.318, 5.238, 16.725], [0.886, 8.916, 16.737], [3.36, 3.991, 16.725], [-4.003, 6.471, 16.736], [4.596, 7.693, 16.738], [-0.935, 3.384, 18.815], [0.29, 7.075, 18.834], [-3.398, 8.308, 18.833], [1.524, 10.77, 18.814], [3.984, 5.84, 18.817], [-2.172, 5.844, 19.536], [-0.935, 9.539, 19.536], [1.525, 4.613, 19.527], [0.293, 0.916, 19.53], [2.757, 8.309, 19.53], [-2.788, 3.996, 21.069], [-1.554, 7.691, 21.077], [0.906, 2.764, 21.066], [-0.321, 11.386, 21.068], [2.142, 6.461, 21.066], [-4.017, 6.462, 21.785], [3.368, 3.999, 21.772], [-0.32, 5.227, 21.772], [4.604, 7.691, 21.782], [0.908, 8.92, 21.787], [1.529, 10.77, 23.868], [-3.4, 8.323, 23.876], [-0.911, 3.382, 23.873], [3.97, 5.841, 23.873], [0.3, 7.056, 23.878], [-2.149, 5.846, 23.885], [-0.961, 9.538, 23.885], [1.524, 4.613, 23.89], [0.288, 0.916, 23.888], [2.761, 8.309, 23.888]]}}], "notes_on_the_results": {"notes": ["the chemical potentials given are in the middle of the range that the two crystals allow; the search could add or remove atoms at those, as if from a reservoir, and the interface energy includes what that gained; had the two crystals been their only source, with pure elements left over, the same cells would give about 2.4 J/m², or less if those elements reacted in turn"]}, "run_times": ["structure search with the learned potential PET-MAD, 2 runs (143 to 234 atoms): 755 to 1,645 s each on 16 vCPUs (AMD EPYC).", "r²SCAN relaxation in our DFT code (234 atoms): 111 s on 16 vCPUs (AMD EPYC).", "r²SCAN single point in our DFT code (234 atoms): 918 s on 16 vCPUs (AMD EPYC)."]}